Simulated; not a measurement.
{"formula": "Cu2NiMn3O8", "space_group": "R-3m", "property": "surface energy and band edges", "of": {"face": "(0 1 -1 2)", "terminations": ["half a plane of Cu, with 2 O at 0.87 Å beneath it as cut", "half a plane of Cu, with Mn2O4 at 1.03 Å beneath it as cut"]}, "method": {"name": "r²SCAN on a slab, with HSE06 for the band edges that are marked so", "program": "dft", "known_error": "Magnets with a gap are untested, and on ten faces of other crystals ionisation energies were on average 0.8 eV too low in r²SCAN and 0.4 eV off in HSE06, and up to 1.7 and 1.1 too low."}, "notes": ["The slab was started in the crystal's magnetic order, and no other was tried at the face.", "The band edges given are the crystal's own.", "The surface stress is rough: in our test on one face of a metal, it went from 0.8 to 1.9 N/m with the mesh and the thickness.", "The moments are sizes, for each element's outermost atoms, however deep those lie. Each is within a sphere whose radius is about 0.4 of its atom's shortest bond, so a change in that bond at the face changes the value by that alone.", "The cut leaves half of one plane on each side, and a face that ends in a whole plane can have very different values.", "The cut breaks 8.8 Mn–O (1.91 to 1.97 Å), 5.9 Cu–O (1.98 Å) and 2.9 Ni–O (2.03 Å) bonds per nm², for the two new faces together.", "The slab's two sides differ, so its energy and stress are their means, and any pair of numbers is in the order of the terminations.", "In r²SCAN+U (U = 2.4 eV on Ni and 1.7 eV on Mn) the crystal is a metal. Here it's relaxed and cut without the U, which our slabs keep only for closed shells, or for magnets with a clear gap. The slab's d or f electrons may still have settled in other orbitals than the crystal's, which isn't checked directly.", "The slab's atoms weren't shaken in DFT, so any distortion that orders the orbitals at the face may have been missed. In our tests with a U on six faces whose ions have a choice of orbitals, shaking lowered two surface energies, by 12 and 23%.", "The slab is bare and stoichiometric. A learned potential (PET-OMat) chose its cut and starting positions, from which r²SCAN relaxed it, with its middle held. A reconstruction may have been missed.", "The remaining notes are on the crystal's structure and ground state.", "r²SCAN can choose the wrong magnetic order, or give one to a crystal that really has none."], "caution": "Some of these results are doubtful; see the notes after them.", "structure": {"cell": {"a": 5.792, "c": 14.433}, "sites": [["Cu", "6c", 0, 0, 0.3753], ["Ni", "3a", 0, 0, 0], ["Mn", "9d", 0.5, 0, 0.5], ["O", "6c", 0, 0, 0.2384], ["O", "18h", 0.151, 0.849, 0.0941]], "relaxed_in": "r²SCAN", "starting_structure": "a calculated one from the Materials Project", "slab": {"atoms": 140, "thickness_A": 20.6, "surface_cell": {"a": 8.24, "b": 8.24, "gamma": 90.7}}}, "values": {"mean_surface_energy_J_per_m2": 1.06, "ionisation_energy_eV": [4.9, 5.04], "electron_affinity_eV": [4.58, 4.72], "ionisation_energy_hse06_eV": [5.08, 5.39], "electron_affinity_hse06_eV": [4.37, 4.68], "work_function_eV": [4.85, 4.99], "mean_tensile_surface_stress_averaged_over_directions_N_per_m": 0.3, "outer_atoms_move_out_from_slab_middle_A": [{"Cu": -0.66}, {"Cu": -0.74}], "moment_within_spheres_of_topmost_atoms_μB": [{"Ni": {"least": 0.85, "greatest": 1.55}, "Mn": 3.08}, {"Ni": 1.56, "Mn": 3.08}], "their_moment_within_spheres_in_the_crystal_μB": [{"Ni": 1.57, "Mn": 2.68}, {"Ni": 1.57, "Mn": 2.68}]}, "ground_state": {"method": "r²SCAN", "program": "dft", "energy_above_hull_meV_per_atom": 0, "magnetic_order": "ferrimagnetic"}, "notes_on_the_results": {"notes": ["The slab has next to no gap. That may be because its faces have states of their own or charge passes between them, but also because its d or f electrons have filled other orbitals than in the crystal, so all its values are doubtful.", "HSE06 was run on a mesh that is coarse for a slab with no gap, so its band edges are less sure.", "The surface stress isn't converged with thickness: a thinner slab gives 0.5 N/m.", "Another cut of this face gives 1.05 J/m², as the mean of its two sides.", "The remaining notes are on the crystal's structure and ground state.", "Without a U, the gap in r²SCAN of a compound with moments on an open d shell can be several times too narrow."]}, "run_times": {"this_property": ["The learned potential PET-OMat, first guess at the structure, which DFT may not use (14 atoms): 10 s on 4 vCPUs (AMD EPYC).", "The learned potential PET-OMat, screening and relaxations of candidate slabs, 4 runs: from 2.5 min (at most 187 atoms, 1 face) to 6.3 min (at most 96 atoms, 12 faces) on 16 vCPUs (AMD EPYC), summing to 16 min.", "r²SCAN single point, 28 runs (spin-polarised): from 37 s (28 atoms, 105 k-points) to 16 min (140 atoms, 60 k-points, cell with vacuum) on 16 vCPUs (AMD EPYC), summing to 1.9 h.", "r²SCAN single point, 3 runs (14 atoms, spin-polarised): from 28 s (175 k-points) to 50 s (225 k-points) on 4 vCPUs (AMD EPYC), summing to 1.8 min.", "r²SCAN single point, 2 runs (140 atoms, 49 k-points, spin-polarised, cell with vacuum): 24 to 28 min each on 32 vCPUs.", "r²SCAN relaxation in a fixed cell, 13 runs (spin-polarised, cell with vacuum): from 55 s (42 atoms, 16 k-points, 6 steps) to 15 min (84 atoms, 25 k-points, 10 steps) on 16 vCPUs (AMD EPYC), summing to 65 min.", "r²SCAN relaxation in a fixed cell (140 atoms, 25 k-points, spin-polarised, cell with vacuum, 7 steps): 13 min on 32 vCPUs (AMD EPYC).", "r²SCAN single point with band energies, 4 runs (spin-polarised, cell with vacuum): from 5.5 min (140 atoms, 15 k-points, bands at 18 k-points) to 20 min (140 atoms, 60 k-points, bands at 22 k-points) on 16 vCPUs (AMD EPYC), summing to 41 min.", "r²SCAN single point with band energies, 2 runs (14 atoms, bands at 1 k-point, spin-polarised): 10 s (4×4×4 k-mesh) and 14 s (5×5×5 k-mesh) on 4 vCPUs (AMD EPYC).", "r²SCAN single point with band energies (140 atoms, 49 k-points, bands at 20 k-points, spin-polarised, cell with vacuum): 27 min on 32 vCPUs (Intel Xeon).", "HSE06 single point with band energies, 2 runs (14 atoms, 4×4×4 k-mesh, bands at 3 k-points, spin-polarised): 38 to 46 s each on 16 vCPUs (AMD EPYC).", "PBEsol+U single point, 6 runs (14 atoms, 16 k-points, spin-polarised): 4 to 8 s each on 4 vCPUs (Intel Xeon), summing to 33 s.", "PBEsol+U search for the lowest filling of the orbitals (14 atoms, 16 k-points, spin-polarised, light settings): 8 s on 4 vCPUs (Intel Xeon Platinum 8488C).", "HSE06 single point, 4 runs (spin-polarised, cell with vacuum): from 9.2 min (42 atoms, 16 k-points) to 17 min (84 atoms, 8 k-points) on 16 vCPUs (AMD EPYC), summing to 47 min.", "HSE06 single point (84 atoms, 9 k-points, spin-polarised, cell with vacuum): 9.6 min on 32 vCPUs (AMD EPYC).", "Together these used 130 vCPU-hours.", "These runs were for 6 cuts of its faces together."]}}